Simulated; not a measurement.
{"formula": "Li3Nb4O12", "space_group": "P1", "property": "electronic permittivity and Born charges", "method": {"name": "HSE06 perturbation theory, with the ions held, on the structure from r²SCAN, in its magnetic order", "program": "dft", "known_error": "In our tests of HSE06 on 15 magnetic insulators, beside four in which it gave no value or didn't finish, the electronic permittivity was typically 6% from the measured one, and no crystal's mean error was much over 10%, except in two compounds of Eu, whose values were 20 and 51% too high."}, "notes": ["The indices and the reflectance, at normal incidence, hold well below the gap and above the vibrations, and the polarisability is by Clausius and Mossotti's relation. A single permittivity is a mean over directions, and the single index and the reflectance follow from the mean electronic permittivity. The principal indices are listed lowest first, and the birefringence is their spread.", "Tensors have x along a and y in the plane of a and b, and a Born tensor is that of the atom at its site's listed position, with a row for each direction of the field. An element's sites are numbered in the structure's order.", "The structure's stability wasn't tested in HSE06.", "The remaining notes are on the crystal's structure and ground state.", "Where the moments lie on non-metals, the gap in r²SCAN can be far narrower than a hybrid functional's.", "r²SCAN can choose the wrong magnetic order, or give one to a crystal that really has none."], "caution": "Some of these results are doubtful; see the notes after them.", "structure": {"cell": {"a": 5.143, "b": 5.173, "c": 9.713, "alpha": 75.17, "beta": 75.68, "gamma": 60.61}, "sites": [["Li", "1a", 0, 0, 0], ["Li", "1a", 0.2585, 0.2605, 0.241], ["Li", "1a", 0.7341, 0.7716, 0.742], ["Nb", "1a", 0.0667, 0.1507, 0.6737], ["Nb", "1a", 0.34, 0.3749, 0.9183], ["Nb", "1a", 0.6149, 0.6181, 0.1674], ["Nb", "1a", 0.8779, 0.8717, 0.404], ["O", "1a", 0.0701, 0.4904, 0.5645], ["O", "1a", 0.0905, 0.7402, 0.8201], ["O", "1a", 0.2408, 0.8651, 0.3079], ["O", "1a", 0.3357, 0.1062, 0.8184], ["O", "1a", 0.3515, 0.5953, 0.0679], ["O", "1a", 0.4883, 0.8896, 0.5726], ["O", "1a", 0.6011, 0.9837, 0.0634], ["O", "1a", 0.6084, 0.2311, 0.3081], ["O", "1a", 0.7255, 0.3588, 0.8178], ["O", "1a", 0.8617, 0.6032, 0.3104], ["O", "1a", 0.8645, 0.0647, 0.5706], ["O", "1a", 0.9879, 0.3522, 0.066]], "relaxed_in": "r²SCAN", "starting_structure": "a calculated one from the Alexandria database"}, "values": {"electronic_permittivity": 4.76, "refractive_index": 2.18, "principal_refractive_indices": [2.14, 2.151, 2.25], "birefringence": 0.11, "reflectance_below_the_gap": 0.138, "electronic_polarisability_Å3_per_formula_unit": 28.6, "electronic_permittivity_tensor": [[4.92, 0.16, 0.13], [0.16, 4.68, 0.09], [0.13, 0.09, 4.67]], "born_charges_e": [{"site": "Li1", "mean": 1.14, "tensor": [[1.18, -0.16, 0.01], [0.24, 1.2, 0], [-0.04, -0.05, 1.04]]}, {"site": "Li2", "mean": 1.14, "tensor": [[1.2, 0.21, -0.02], [-0.24, 1.22, 0], [0.03, -0.01, 1.01]]}, {"site": "Li3", "mean": 1.12, "tensor": [[1.11, 0.14, 0], [-0.23, 1.26, -0.03], [0.05, -0.02, 0.98]]}, {"site": "Nb1", "mean": 6.73, "tensor": [[7.18, -0.25, 0.06], [2.15, 6.25, 0.14], [0.29, 0.1, 6.77]]}, {"site": "Nb2", "mean": 7.26, "tensor": [[7.36, 1.6, 0.12], [-1.42, 7.38, 0.27], [-0.3, 0.37, 7.03]]}, {"site": "Nb3", "mean": 7.4, "tensor": [[7.71, -1.66, 0.25], [1.63, 7.5, 0.16], [0.16, 0.2, 6.98]]}, {"site": "Nb4", "mean": 6.74, "tensor": [[6.08, 1.46, 0.36], [-1.04, 7.16, 0.03], [0.56, 0.05, 7.0]]}, {"site": "O1", "mean": -2.57, "tensor": [[-1.34, -0.64, 0.57], [-0.42, -3.55, 1.87], [0.25, 1.95, -2.84]]}, {"site": "O2", "mean": -2.62, "tensor": [[-1.57, 0.29, -0.28], [0.36, -3.96, 1.77], [-0.21, 1.59, -2.34]]}, {"site": "O3", "mean": -2.67, "tensor": [[-3.61, 0.89, 1.79], [0.99, -1.9, -0.91], [1.65, -0.83, -2.49]]}, {"site": "O4", "mean": -2.8, "tensor": [[-3.21, -1.09, -1.51], [-1.09, -2.5, -1.08], [-1.44, -1.17, -2.7]]}, {"site": "O5", "mean": -2.87, "tensor": [[-3.86, -0.98, -1.83], [-1.03, -2.04, -0.89], [-1.63, -0.84, -2.71]]}, {"site": "O6", "mean": -1.23, "tensor": [[-1.26, 0.64, 0.86], [0.68, -1.1, -0.43], [0.81, -0.46, -1.31]]}, {"site": "O7", "mean": -2.73, "tensor": [[-1.67, -0.13, 0.1], [-0.28, -3.98, 1.78], [0.17, 1.65, -2.52]]}, {"site": "O8", "mean": -2.68, "tensor": [[-1.58, 0.33, -0.27], [0.42, -3.98, 1.86], [-0.2, 1.79, -2.47]]}, {"site": "O9", "mean": -2.8, "tensor": [[-3.56, 0.89, 1.76], [0.98, -1.95, -0.93], [1.79, -1.01, -2.89]]}, {"site": "O10", "mean": -2.77, "tensor": [[-3.24, -1.34, -1.81], [-1.2, -2.47, -1.1], [-1.68, -1.03, -2.61]]}, {"site": "O11", "mean": -2.94, "tensor": [[-3.68, -1.34, -1.75], [-1.57, -2.08, -1.39], [-1.85, -1.2, -3.05]]}, {"site": "O12", "mean": -2.86, "tensor": [[-3.23, 1.13, 1.57], [1.1, -2.46, -1.11], [1.6, -1.08, -2.88]]}]}, "ground_state": {"method": "r²SCAN", "program": "dft", "energy_above_hull_meV_per_atom": 87, "magnetic_order": "antiferromagnetic", "kind_of_order_is_decided_in_this_method": false}, "notes_on_the_results": {"notes": ["Where the gap without exact exchange is narrow or closed, as it is here, HSE06's electronic permittivity can be far off.", "The remaining notes are on the crystal's structure and ground state.", "The crystal's relaxation began in space group R3 with 19 atoms in the primitive cell, and didn't keep that symmetry.", "Against the structure on which the magnetic orders were first compared, the lowest one's relaxation strains the crystal by up to 1.3% and shifts atoms by up to 0.19 Å."]}, "run_times": {"this_property": ["HSE06 single point (38 atoms, 24 k-points, spin-polarised): 3.0 min on 16 vCPUs (AMD EPYC).", "HSE06 DFPT permittivity and Born charges with their ground state (38 atoms, 24 k-points, further k-points of its own for the field's response, spin-polarised): 14 min on 32 vCPUs (AMD EPYC).", "Together these used 8.4 vCPU-hours."]}}